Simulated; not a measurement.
{"formula": "BaIr2Si2", "space_group": "Fddd", "property": "Mössbauer parameters", "of": {"nucleus": "193Ir"}, "method": {"name": "r²SCAN", "program": "dft", "known_error": "These runs use's own PAW data, which differ from the ground state's."}, "notes": ["Spin–orbit coupling is left out, which can move the gradients at and beside Ir. In our tests it moved some heavy elements' by next to nothing, and Bi's in Bi₂Se₃ by over half."], "caution": "The crystal's structure or ground state is in some doubt; see the notes after the results.", "values": {"sites": {"Ir": {"isomer_shift_mm_per_s": 0.4, "quadrupole_splitting_mm_per_s": -2.29, "Vzz_1e21_V_per_m2": -13.5, "asymmetry": 0.8, "Vzz_axis": "along c"}}}, "structure": {"origin_choice": 2, "cell": {"a": 6.484, "b": 10.425, "c": 12.121}, "sites": [["Ba", "8a", 0.125, 0.125, 0.125], ["Ir", "16g", 0.125, 0.125, 0.5022], ["Si", "16f", 0.125, 0.4461, 0.125]], "relaxed_in": "r²SCAN", "starting_structure": "a calculated one from the Alexandria database"}, "ground_state": {"method": "r²SCAN", "program": "dft", "energy_above_hull_meV_per_atom": 69, "magnetic_order": "none", "kind_of_order_is_decided_in_this_method": false}, "notes_on_the_results": {"notes": ["The parameters are for atoms at rest. Velocities are for the γ ray of 73 keV. The splitting has the sign of eQVzz, for the ground level's tabulated quadrupole moment Q of +751 mb (Stone, IAEA, INDC(NDS)-0833, 2021).", "By Löwdin's projections in the DFT code, Ir's d orbitals hold 8.11 electrons, and dxy + dx²−y² − (dxz + dyz)/2 − dz² is +0.12, with z along the axis of Vzz. These counts move charge from anions to cations, so they compare only between sites with like neighbours, and to about 0.03 electron. A positive imbalance makes Vzz more positive, but uneven p orbitals, which aren't counted, often outweigh it.", "The isomer shift is against Ir metal, from the density at the nucleus by a straight line that is fitted to the measured shifts of 7 sites. So few sites make the known error itself unsure, and five of them are complex ions, which we calculated in salts of our own choice.", "The remaining notes are on the crystal's structure and ground state.", "The crystal lies 69 meV per atom above another structure of this formula, one from the Materials Project in space group P2_1/c."]}, "run_times": {"this_property": ["r²SCAN single point with electric field gradients (10 atoms, 2,048 k-points): 6.3 min on 4 vCPUs (Intel Xeon).", "r²SCAN single point with electric field gradients on a coarser k-mesh as a check (10 atoms, 1,024 k-points): 45 s on 4 vCPUs (Intel Xeon).", "r²SCAN single point (10 atoms, 8×8×8 k-mesh): 80 s on 4 vCPUs (Intel Xeon).", "Together these used 34 vCPU-minutes."]}}